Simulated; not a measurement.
{"formula": "DyTmO2(CN2)", "space_group": "P3m1", "property": "relaxed structure and formation energy", "method": {"name": "r²SCAN", "program": "our DFT code", "known_error": "On compounds of trivalent lanthanides with 4f in the core in our tests, it missed measured volumes by 1.5% and five formation enthalpies by 0.1 eV per atom on average. Its competing phases and elements may have used any of our builds. Put on one zero, their energies agreed within 0.13 meV per atom in nine of ten, but about one magnetic run in fifty ended in another state."}, "notes": ["A learned potential took the relaxation's first steps, and DFT finished it. No distortion of lower symmetry was looked for, except any that an order of spins or orbitals brings, so the crystal may be unstable against one.", "The hull is built from a list of measured and predicted phases of these elements, in the same method. Most of those were relaxed by a learned potential and then loosely by DFT, which in a few left the potential's cell as it was.", "A label such as O1 counts that element's sites, in the structure's order.", "Our list of phases has no other structure of this formula, so none was compared.", "Dy and Tm are calculated as trivalent, with their 4f electrons held in the core, so those moments and levels are left out. Their PAW files are pslibrary's, regenerated with an added f projector that was set by agreement with VASP.", "Holding 4f in the core leaves false steps in formation energy from one lanthanide to the next. In our tests against measurement, and relative to La₂O₃, the sesquioxides in plain r²SCAN are bound too weakly by 0.4 eV for each Pr, 0.25 for Nd and 0.1 for Sm, and too strongly by up to 0.1 for Tb to Er and 0.2 for Tm. Gd's and Lu's, with 4f in the valence, are 0.15 and 0.2 too weak on that scale. The steps are smaller in alloys. The energy above the hull mostly cancels these steps. A frozen 4f shell overstates the lanthanides' contraction. In our r²SCAN tests against measured cells, insulators' volumes were typically 2% too large with Pr or Nd and 1 to 2% too small with Dy to Tm, against 0.5% too large with Y, La or Lu. Tm's empty 4f level may really lie below the conduction band, and narrow the gap.", "The gap in r²SCAN is usually too narrow, unless a real 4f level lies inside it."], "values": {"formation_energy_eV_per_atom": -2.453, "energy_above_hull_meV_per_atom": 2, "band_gap_eV": 4.39, "gap_is_direct": true, "least_direct_gap_eV": 4.39, "density_g_per_cm3": 7.08, "volume_Å3_per_atom": 13.51, "magnetic_order_without_4f_moments": "none", "dimensions_of_bonding": 3, "is_polar": true, "nearest_neighbours_Å": {"C–N": 1.23, "Tm–O": 2.19, "Dy–O": 2.21}, "neighbours": {"Dy": "4 O (3 at 2.21 and 1 at 2.29 Å) and 3 N at 2.55 Å", "Tm": "4 O (3 at 2.19 and 1 at 2.24 Å) and 3 N at 2.53 Å", "C": "2 N at 1.23 Å (180° apart)", "O1": "3 Tm at 2.19 Å and 1 Dy at 2.29 Å", "O2": "3 Dy at 2.21 Å and 1 Tm at 2.24 Å", "N1": "1 C at 1.23 Å and 3 Tm at 2.53 Å", "N2": "1 C at 1.23 Å and 3 Dy at 2.55 Å"}, "shortest_distances_of_other_pairs_Å": {"Dy–Tm": 3.56, "Dy–Dy": 3.67, "Tm–Tm": 3.67}, "lowest_mixture_of_other_formulas": [{"formula": "Dy2O2(CN2)", "space_group": "P-3m1", "share_of_atoms": 0.5, "formation_energy_eV_per_atom": -2.432, "structure_is_from": "the Materials Project"}, {"formula": "Tm2O2(CN2)", "space_group": "P-3m1", "share_of_atoms": 0.5, "formation_energy_eV_per_atom": -2.479, "structure_is_from": "the Materials Project"}], "energy_above_that_mixture_meV_per_atom": 2}, "structure": {"cell": {"a": 3.668, "c": 8.119}, "sites": [["Dy", "1a", 0, 0, 0], ["Tm", "1b", "1/3", "2/3", 0.3528], ["C", "1c", "2/3", "1/3", 0.6748], ["O", "1a", 0, 0, 0.2823], ["O", "1b", "1/3", "2/3", 0.0775], ["N", "1c", "2/3", "1/3", 0.5238], ["N", "1c", "2/3", "1/3", 0.8259]], "relaxed_in": "r²SCAN", "before_relaxation": {"source": "a calculated one from the Open Quantum Materials Database", "space_group": "P3m1", "cell": {"a": 3.67, "c": 8.101}, "sites": [["Dy", "1a", 0, 0, 0], ["Tm", "1b", "1/3", "2/3", 0.3532], ["C", "1c", "2/3", "1/3", 0.6759], ["O", "1a", 0, 0, 0.2832], ["O", "1b", "1/3", "2/3", 0.0773], ["N", "1c", "2/3", "1/3", 0.5235], ["N", "1c", "2/3", "1/3", 0.8285]]}}, "notes_on_the_results": {"notes": ["Through its 4 O and 3 N, Dy shares edges with 6 Dy and 3 Tm. Through its 4 O and 3 N, Tm shares edges with 3 Dy and 6 Tm. That count leaves out C.", "The formation energy is relative to hcp Dy (taken without spin, though weak 5d moments would lower that metal by about 20 meV per atom in r²SCAN with 4f frozen), hcp Tm (taken without spin, though weak 5d moments would lower that metal by about 25 meV per atom in r²SCAN with 4f frozen), graphite, O₂ molecules and N₂ molecules.", "No moments survive from a start with parallel spins.", "The band gap is direct, at Γ. The valence bands are as high at a point near k = (0.05, 0, 0.11), to within 0.01 eV. Here k is in the reciprocal axes of the conventional cell."]}, "run_times": {"relaxation_and_ground_state": ["The learned potential PET-OMat, first guess at the structure, which DFT may not use (7 atoms): 10 s on 4 vCPUs (AMD EPYC).", "Our DFT code, r²SCAN single point, 2 runs (7 atoms): 5 s (500 k-points) and 9 s (144 k-points, spin-polarised) on 4 vCPUs.", "Our DFT code, r²SCAN relaxation (7 atoms, 144 k-points, 6 steps): 11 s on 4 vCPUs (Intel Xeon).", "Our DFT code, r²SCAN single point with band energies, 5 runs (7 atoms, 108 k-points): from 5 s (bands at 4 k-points) to 11 s (bands at 99 k-points) on 4 vCPUs (Intel Xeon), summing to 35 s.", "Together these used 4.7 vCPU-minutes."]}}